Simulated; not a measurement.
{"formula": "CuSn(PO4)2", "space_group": "P2_1/m", "property": "Mössbauer parameters", "of": {"nucleus": "119Sn"}, "method": {"name": "r²SCAN", "program": "dft", "known_error": "In our tests its isomer shifts missed 27 measured ones by 0.12 mm/s on average, and its splittings were typically a quarter off, and too large for tin(II)."}, "notes": ["The parameters are for atoms at rest. Velocities are for the γ ray of 23.87 keV. They are calculated without the U, on the structure and in the magnetic order that r²SCAN+U gave. The splitting has the sign of eQVzz, for the excited level's tabulated quadrupole moment Q of −132 mb (Stone, IAEA, INDC(NDS)-0833, 2021).", "The hyperfine field rests on the calculated magnetic order, leaves out its orbital and dipolar parts, and isn't given as a value. At Sb in Pd₂MnSb it was 15% too large (Phys. Rev. C 13, OSTI 7362589).", "The isomer shift is against CaSnO₃ or SnO₂, from the density at the nucleus by a straight line that is fitted to the measured shifts of 27 sites. How well it ranks similar crystals hasn't been tested.", "Spin–orbit coupling is left out, which can move the gradients at and beside Sn. In our tests it moved some heavy elements' by next to nothing, and Bi's in Bi₂Se₃ by over half.", "The gradients are those of the magnetic state, whose order, uneven filling of the orbitals or slight distortion can give a site a gradient or an asymmetry that the structure's symmetry forbids.", "The remaining notes are on the crystal's structure and ground state.", "In our tests on ten oxides and oxychlorides of divalent Cu, the gap in r²SCAN with a U missed measured ones by 0.4 eV on average, and was from 1.0 too narrow to 0.4 too wide.", "r²SCAN+U can choose the wrong magnetic order, or give one to a crystal that really has none."], "caution": "The crystal's structure or ground state is in some doubt; see the notes after the results.", "values": {"sites": {"Sn": {"isomer_shift_mm_per_s": -0.08, "quadrupole_splitting_mm_per_s": -0.85, "Vzz_1e21_V_per_m2": 10.0, "asymmetry": 0.41, "Vzz_axis": "at 90° to its shortest bond (to O)", "contact_hyperfine_field_T": null}}}, "structure": {"cell": {"a": 4.897, "b": 5.967, "c": 9.821, "beta": 92.48}, "sites": [["Cu", "2e", 0.1136, 0.25, 0.2112], ["Sn", "2e", 0.4346, 0.25, 0.7186], ["P", "2e", 0.616, 0.25, 0.4061], ["P", "2e", 0.8877, 0.25, 0.909], ["O", "2e", 0.1899, 0.25, 0.8771], ["O", "2e", 0.3091, 0.25, 0.3809], ["O", "2e", 0.6829, 0.25, 0.5607], ["O", "2e", 0.8579, 0.25, 0.0605], ["O", "4f", 0.2732, 0.5535, 0.1647], ["O", "4f", 0.2456, 0.543, 0.6588]], "relaxed_in": "r²SCAN+U (U = 3 eV on Cu)", "starting_structure": "a calculated one from the Materials Project"}, "ground_state": {"method": "r²SCAN+U", "program": "dft", "energy_above_hull_meV_per_atom": 28, "magnetic_order": "antiferromagnetic"}, "notes_on_the_results": {"notes": ["At Sn the calculation gives a contact hyperfine field of zero.", "By Löwdin's projections, Sn's valence shell holds 0.78 s and 1.36 p electrons, of which the p orbital along the axis of Vzz holds 0.42 electrons, and the two across it 0.47 each on average. These counts move charge from anions to cations, so they compare only between sites with like neighbours, and to about 0.03 electron. In our tests an imbalance of under 0.2 electron followed the gradient poorly. In a few test crystals an s electron was worth about +3.6 mm/s of shift, and a p electron −0.4.", "The remaining notes are on the crystal's structure and ground state.", "The electrons with a U may settle in several states, and this is the lowest that a search found in this cell."]}, "run_times": {"this_property": ["r²SCAN single point, 3 runs (48 atoms, spin-polarised): from 39 s (20 k-points) to 1.9 min (64 k-points) on 16 vCPUs (AMD EPYC), summing to 4.1 min.", "r²SCAN single point with electric field gradients (48 atoms, 64 k-points, spin-polarised): 2.7 min on 16 vCPUs (Intel Xeon).", "Together these used 1.8 vCPU-hours."]}}